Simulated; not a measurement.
{"formula": "CrSi", "space_group": "P2_13", "property": "thermal expansion", "method": {"name": "the quasi-harmonic approximation to first order (Grüneisen's relation), by finite displacements in r²SCAN", "program": "The DFT code for the forces and stresses, with our own scripts for the phonons and their sums", "known_error": "In our test of r²SCAN on 24 metals, mostly elements, the mean coefficient near 300 K was typically 10% from the measured one, and nine in ten were within 27%."}, "notes": ["The phonons are frozen waves at one special wavevector, in a supercell of 16 atoms, with the crystal pulled and pushed by up to 0.8%.", "The modes and the stiffness are kept as at 0 K, so above 300 K a real crystal's coefficient usually rises further than these do.", "The full quasi-harmonic approximation, which lets the crystal soften as it swells, is no surer than the first order. Here it takes each frequency as a straight line in the strain, which raised its value by 1 to 8% in our test on seven cubic crystals.", "In our test, a finer set of wavevectors typically moved the Grüneisen parameter of a group of modes by under 0.1, but by up to 0.4, and its mean frequency by up to 6%.", "Left out are defects, melting and other changes of phase, and any anharmonicity beyond the modes' shift with strain.", "The spins are held in their order of 0 K at every temperature, so the change of volume as that order is lost, as in Invar, is left out too, as is their heat capacity.", "In our test of r²SCAN on magnetic metals, the mean coefficient was 1% too high for Fe, 18% too high for Co, 19% too low for Ni (against values from memory), and 2.4 times the measured one for Cr, which is near its Néel point.", "The electrons are smeared by 0.25 eV, which weakens any anomaly that comes from the Fermi surface.", "A mean coefficient is over the directions, and at one temperature unless a range is named. The bulk moduli are Reuss's bound. Those at 0 and 300 K are the static lattice's at those temperatures' volumes, so they have only the softening that comes from swelling. The modes are grouped by frequency, and their Grüneisen parameters are weighted by heat capacity. Those, the thermal pressures and any compliances are at the volume of 0 K with zero-point motion, and the mean coefficient is the thermal pressure over three times the modulus there.", "The remaining notes are on the crystal's structure and ground state.", "r²SCAN puts the magnetic metals Cr, Fe and Co too low in energy beside many of their compounds, so one that has been made can seem unstable, most of all where that element is among its competing phases.", "r²SCAN can give a metal moments that are too large, or that the real one lacks, and can choose the wrong order."], "caution": "The crystal's structure or ground state is in some doubt; see the notes after the results.", "values": {"mean_linear_expansion_at_300_K_1e-6_per_K": 9.4, "mean_linear_expansion_by_temperature_1e-6_per_K": {"100 K": 3.6, "200 K": 7.9, "300 K": 9.4, "400 K": 10.0, "500 K": 10.3, "700 K": 10.5, "1000 K": 10.5, "1300 K": 10.3}, "mean_linear_expansion_from_300_to_1000_K_1e-6_per_K": 10.3, "fully_quasi_harmonic_expansion_at_300_K_1e-6_per_K": 9.8, "electrons_part_of_expansion_1e-6_per_K": -0.2, "mean_gruneisen_parameter_at_300_K": 1.47, "mean_frequency_by_third_of_the_modes_cm-1": {"lowest": 181, "middle": 272, "highest": 376}, "gruneisen_parameter_by_third_of_the_modes": {"lowest": 1.3, "middle": 1.7, "highest": 1.6}, "part_of_mean_expansion_by_third_of_the_modes_1e-6_per_K": {"lowest": 3.0, "middle": 3.5, "highest": 3.1}, "thermal_pressure_at_300_K_MPa_per_K": 4.3, "zero_point_swelling_percent_of_volume": 0.69, "volume_at_300_K_Å3_per_atom": 12.47, "density_at_300_K_g_per_cm3": 5.33, "static_bulk_modulus_GPa": 155, "bulk_modulus_at_0_K_GPa": 151, "bulk_modulus_at_300_K_GPa": 148, "heat_capacity_at_constant_pressure_at_300_K_J_per_K_mol_atoms": 22.0, "specific_heat_at_300_K_J_per_g_K": 0.549, "electrons_part_of_heat_capacity_J_per_K_mol_atoms": 0.3}, "measured": ["Measured: density 5.43 g/cm³ (cubic, theoretical density).", "Measured: density 5.22 g/cm³ (B20).", "Measured: density 5.38 g/cm³ (B20).", "Measured: heat capacity 44.88 J/(mol K), or 22.44 J/(K·mol of atoms) (298.15 K).", "Measured: heat capacity 45.1 J/(mol K) (298 K).", "Measured: linear thermal expansion coefficient 11.3 10⁻⁶/K (293 to 1043 K).", "Measured: linear thermal expansion coefficient 11.3 10⁻⁶/K (cubic).", "Measured: volume 12.33 Å³/atom (diffraction)."], "structure": {"cell": {"a": 4.621}, "sites": [["Cr", "4a", 0.1114, 0.1114, 0.1114], ["Si", "4a", 0.4039, 0.4039, 0.4039]], "relaxed_in": "r²SCAN", "starting_structure": "a measured one from the Crystallography Open Database"}, "ground_state": {"method": "r²SCAN", "program": "dft", "energy_above_hull_meV_per_atom": 70, "magnetic_order": "ferrimagnetic", "kind_of_order_is_decided_in_this_method": false}, "notes_on_the_results": {"notes": ["The wavevectors were chosen by the learned potential PET-OMat, which gives 9.1 × 10⁻⁶/K for the mean coefficient, on a structure that the potential relaxed and DFT didn't. In our tests such a set typically missed a denser one's mean coefficient by 1%, and one time in ten by 4%.", "No mode at these wavevectors has a negative Grüneisen parameter.", "In DFT the crystal passes our test of stability at the wavevectors that give these numbers, near the volume that zero-point motion gives it. It is stable throughout the zone in the learned potential PET-OMat, on a structure that the potential relaxed and DFT didn't.", "A separate calculation of its harmonic spectrum, by frozen waves, found no imaginary mode at its own wavevectors.", "The remaining notes are on the crystal's structure and ground state.", "The magnetic order is undecided, since the lowest states are too close to rank with confidence.", "In its magnetic order, a distortion strains the crystal by up to 0.7% and shifts atoms by up to 0.05 Å, which is averaged out in the structure that is given."]}, "run_times": {"this_property": ["The learned potential PET-OMat, relaxation, and quasi-harmonic phonons in supercells (8-atom unit cell): 63 s on 4 vCPUs (AMD EPYC).", "r²SCAN single point, 72 runs (spin-polarised): from 24 s (8 atoms, 896 k-points) to 3.8 min (16 atoms, 144 k-points) on 16 vCPUs, summing to 83 min.", "Together these used 22 vCPU-hours."]}}